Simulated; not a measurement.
{"formula": "SrNbO2N", "space_group": "Ima2", "property": "band gap under pressure", "method": {"name": "r²SCAN, from cells of slightly less and more volume with the shape and atoms relaxed, at 0 K", "program": "dft", "known_error": "In our tests of r²SCAN on nine mostly stiff crystals without moments, the gap's dE/d ln V was on average 1.0 eV from the measured one and its dE/dP 7 meV per GPa, though a soft crystal's error per GPa can be many times that."}, "notes": ["The remaining notes are on the crystal's structure and ground state.", "The gap in r²SCAN is typically 20 to 30% too narrow, by our tests."], "caution": "Some of these results are doubtful; see the notes after them.", "structure": {"cell": {"a": 7.995, "b": 5.768, "c": 5.832}, "sites": [["Sr", "4a", 0, 0, 0], ["Nb", "4b", 0.25, 0.0134, 0.5003], ["O", "4a", 0, 0, 0.4517], ["O", "4b", 0.25, 0.7204, 0.6688], ["N", "4b", 0.25, 0.2218, 0.7397]], "relaxed_in": "r²SCAN", "starting_structure": "a calculated one from the Open Quantum Materials Database"}, "values": {"gap_slope_with_pressure_meV_per_GPa": -47.8, "gap_slope_with_log_volume_eV": 6.29, "least_direct_gap_slope_with_log_volume_eV": 5.73, "hydrostatic_bulk_modulus_GPa": 132}, "ground_state": {"method": "r²SCAN", "program": "dft", "energy_above_hull_meV_per_atom": 0, "band_gap_eV": 1.89, "magnetic_order": "none"}, "notes_on_the_results": {"notes": ["With 2% less and more volume (steps of 0.02 in ln V), and the shape and atoms relaxed, the pressure changes by +2.85 and −2.42 GPa, which is a bulk modulus of 132 GPa. Each 1% of volume changes a by 0.10%, b by 0.36% and c by 0.54%.", "The r²SCAN gap changes by −125 meV when squeezed and by +127 meV when stretched, so dE/d ln V is 6.29 eV and dE/dP is −47.8 meV per GPa.", "The least direct gap changes by −109 meV when squeezed and by +120 meV when stretched, so its dE/d ln V is 5.73 eV and its dE/dP is −43.5 meV per GPa.", "Its elastic constants didn't settle whether the structure is mechanically stable, and these results are for it with its symmetry kept."]}, "run_times": {"this_property": ["r²SCAN relaxation in a fixed cell, 6 runs (10 atoms, 300 k-points): from 12 s (4 steps) to 19 s (6 steps) on 16 vCPUs (AMD EPYC), summing to 92 s.", "r²SCAN single point with band energies, 3 runs (10 atoms, 4×4×4 k-mesh): from 14 s to 15 s (both of those: bands at 57 k-points) on 4 vCPUs (AMD EPYC), summing to 43 s.", "Together these used 27 vCPU-minutes."]}}